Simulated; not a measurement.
{"formula": "ZrPd6Sb", "space_group": "P4/mmm", "property": "orbital make-up of the electronic states", "method": {"name": "r²SCAN, with Löwdin's projections of the states", "program": "our DFT code", "known_error": "In our tests on 61 crystals, our DFT code and VASP agreed within 0.05 eV on a centre and 1 point on a share nine times in ten, but another choice of orbitals often changes a share by 10 to 60% of itself, and typically moves a centre by 0.1 eV, or by 0.3 for an early metal's d and 0.7 for a metal's p."}, "notes": ["Our DFT code projects the states on free atoms' orbitals, made orthogonal by Löwdin's method, and our own script averages over energy, so counts and shares are approximate.", "A shell's centre is the mean energy of the middle 80% of its filled states, over all its element's atoms, and its marks are the means around their 10% and 90% points. Its count includes its share of the bonds, so a formally empty shell has one too.", "Energies are from the Fermi level, and states are counted down to −12 eV, or −17 for Zr 4d, Sb 5s and Sb 5p. A shell may have gaps between its marks, so its centre is a mean and needn't be a level. Weight in a distant band can pull a mark far out, and the centre too.", "Densities of states are of both spins, and are converged to about 5%, except beside narrow peaks and in dips. Those at the Fermi level are averaged over about 0.1 eV, so beside a steep edge they take in its tail.", "The rest of the states lies in shells that aren't named, such as most elements' outer s, or in no orbital, as between the atoms. Most metals' empty p shells aren't projected on, so their neighbours' counts and shares take in part of that weight.", "These states are calculated without spin–orbit coupling, which would split Sb 5p."], "values": {"filled_shells": {"Zr 4d": {"electrons_per_atom": 2.7, "centre_eV": -3.38, "lower_mark_eV": -5.4, "upper_mark_eV": -0.9}, "Pd 4d": {"electrons_per_atom": 9.3, "centre_eV": -3.23, "lower_mark_eV": -5.1, "upper_mark_eV": -1.4}, "Sb 5s": {"electrons_per_atom": 1.6, "centre_eV": -10.14, "lower_mark_eV": -11.5, "upper_mark_eV": -2.3}, "Sb 5p": {"electrons_per_atom": 3.2, "centre_eV": -4.69, "lower_mark_eV": -6.5, "upper_mark_eV": -0.7}}, "states_at_the_fermi_level_per_eV_per_atom": 0.49, "mean_states_per_eV_per_atom_in_ranges_from_the_fermi_level": {"−1.5 to 0 eV": 0.62, "−0.3 to 0 eV": 0.39, "0 to 0.3 eV": 0.49, "0 to 1.5 eV": 0.49}, "shares_at_the_fermi_level_percent": {"Pd 4d": 50, "Sb 5p": 26, "Zr 4d": 12, "Sb 5s": 1, "the rest": 11}, "states_at_the_fermi_level_per_eV_per_atom_of_its_element": {"Zr 4d": 0.49, "Pd 4d": 0.33, "Sb 5s": 0.022, "Sb 5p": 1.03}}, "structure": {"cell": {"a": 5.681, "c": 3.997}, "sites": [["Zr", "1a", 0, 0, 0], ["Pd", "2f", 0, 0.5, 0], ["Pd", "4k", 0.2456, 0.2456, 0.5], ["Sb", "1c", 0.5, 0.5, 0]], "relaxed_in": "r²SCAN", "starting_structure": "a calculated one from the Alexandria database"}, "ground_state": {"method": "r²SCAN", "program": "our DFT code", "energy_above_hull_meV_per_atom": 50, "magnetic_order": "none"}, "notes_on_the_results": {"notes": ["Within 1.5 eV of the Fermi level the density of states, per eV and atom and averaged over about 0.1 eV, is highest (1.07) at −0.95 eV. Within 1.5 eV of the Fermi level it is lowest (0.29) at −0.40 eV."]}, "run_times": {"this_property": ["Our DFT code, r²SCAN single point with density of states (8 atoms, 324 k-points, 2,448-point k-mesh for the density of states): 17 s on 16 vCPUs (AMD EPYC)."]}}